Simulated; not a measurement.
{"formula": "Mn4Ni8Ga3Ge", "space_group": "R-3m", "property": "relaxed structure and formation energy", "method": {"name": "r²SCAN", "program": "dft", "known_error": "On magnetic metals in our tests, it missed measured formation enthalpies by 0.08 eV per atom and volumes by 2% on average. Its competing phases and elements may have used any of our builds. Put on one zero, their energies agreed within 0.13 meV per atom in nine of ten, but about one magnetic run in fifty ended in another state."}, "notes": ["A learned potential took the relaxation's first steps, and DFT finished it. No distortion of lower symmetry was looked for, except any that an order of spins or orbitals brings, so the crystal may be unstable against one.", "The hull is built from a list of measured and predicted phases of these elements, in the same method. Most of those were relaxed by a learned potential and then loosely by DFT, which in a few left the potential's cell as it was.", "In our tests the cohesive energies of 22 transition metals missed by 0.4 eV per atom on average, and a compound carries its elements' errors in proportion.", "The states at the Fermi level are averaged over about 0.1 eV.", "A label such as Mn1 counts that element's sites, in the structure's order.", "Our list of phases has no other structure of this formula, so none was compared.", "r²SCAN can give a metal moments that are too large, or that the real one lacks, and can choose the wrong order."], "structure": {"cell": {"a": 4.08, "c": 39.99}, "sites": [["Mn", "6c", 0, 0, 0.1245], ["Mn", "6c", 0, 0, 0.3751], ["Ni", "6c", 0, 0, 0.0622], ["Ni", "6c", 0, 0, 0.187], ["Ni", "6c", 0, 0, 0.3125], ["Ni", "6c", 0, 0, 0.4376], ["Ga", "3a", 0, 0, 0], ["Ga", "6c", 0, 0, 0.2498], ["Ge", "3b", 0, 0, 0.5]], "relaxed_in": "r²SCAN", "before_relaxation": {"source": "a calculated one, made by putting other elements into a structure from the Materials Project or the Crystallography Open Database and relaxing it with the learned potential PET-OMat", "space_group": "R-3m", "cell": {"a": 4.092, "c": 40.081}, "sites": [["Mn", "6c", 0, 0, 0.1245], ["Mn", "6c", 0, 0, 0.375], ["Ni", "6c", 0, 0, 0.0623], ["Ni", "6c", 0, 0, 0.187], ["Ni", "6c", 0, 0, 0.3125], ["Ni", "6c", 0, 0, 0.4378], ["Ga", "3a", 0, 0, 0], ["Ga", "6c", 0, 0, 0.2499], ["Ge", "3b", 0, 0, 0.5]]}}, "values": {"formation_energy_eV_per_atom": -0.357, "energy_above_hull_meV_per_atom": 13, "cohesive_energy_eV_per_atom": 4.27, "band_gap_eV": 0.0, "states_at_fermi_level_per_eV_per_atom": 0.64, "unenhanced_sommerfeld_coefficient_mJ_per_K2_per_mol_of_atoms": 1.51, "density_g_per_cm3": 8.39, "volume_Å3_per_atom": 12.01, "magnetic_order": "ferromagnetic", "kind_of_order_is_decided_in_this_method": true, "net_moment_μB_per_formula_unit": 18.54, "dimensions_of_bonding": 3, "is_polar": false, "nearest_neighbours_Å": {"Mn–Ni": 2.49, "Ni–Ga": 2.49, "Ni–Ge": 2.49}, "neighbours": {"Mn1": "8 Ni (4 at 2.49, 1 at 2.50 and 3 at 2.51 Å), 3 Ga at 2.87 Å and 3 Ge at 2.90 Å", "Mn2": "8 Ni (3 at 2.49 and 5 at 2.50 Å) and 6 Ga at 2.89 Å", "Ni1 and Ni3": "4 Ga at 2.49 to 2.51 Å, 4 Mn at 2.49 to 2.50 Å and 6 Ni at 2.88 to 2.89 Å", "Ni2": "3 Ge at 2.49 Å, 4 Mn (1 at 2.50 and 3 at 2.51 Å), 1 Ga at 2.51 Å and 6 Ni (3 at 2.86 and 3 at 2.90 Å)", "Ni4": "4 Mn (3 at 2.49 and 1 at 2.50 Å), 3 Ga at 2.50 Å, 1 Ge at 2.50 Å and 6 Ni (3 at 2.89 and 3 at 2.90 Å)", "Ga1 and Ga2": "8 Ni at 2.49 to 2.51 Å and 6 Mn at 2.87 to 2.89 Å", "Ge": "8 Ni (6 at 2.49 and 2 at 2.50 Å) and 6 Mn at 2.90 Å"}, "lowest_mixture_of_other_formulas": [{"formula": "Ni2MnGa", "space_group": "I4/mmm", "share_of_atoms": 0.75, "formation_energy_eV_per_atom": -0.391, "structure_is_from": "the Materials Project"}, {"formula": "Mn6Ni16Ge7", "space_group": "Fm-3m", "share_of_atoms": 0.165, "formation_energy_eV_per_atom": -0.304, "structure_is_from": "the Materials Project"}, {"formula": "MnNiGe", "space_group": "P-62m", "share_of_atoms": 0.051, "formation_energy_eV_per_atom": -0.334, "structure_is_from": "our own calculations"}, {"formula": "Mn2Ni3Ge", "space_group": "P6_3/mmc", "share_of_atoms": 0.034, "formation_energy_eV_per_atom": -0.312, "structure_is_from": "our own calculations"}], "energy_above_that_mixture_meV_per_atom": 13}, "notes_on_the_results": {"notes": ["The formation energy is relative to antiferromagnetic δ-Mn (lower in r²SCAN than its usual form), ferromagnetic fcc Ni, α-Ga and diamond Ge."]}, "run_times": {"relaxation_and_ground_state": ["The learned potential PET-OMat, first guess at the structure, which DFT may not use (16 atoms): 8 s on 4 vCPUs (AMD EPYC).", "r²SCAN single point, 19 runs (spin-polarised): from 11 s (16 atoms, 64 k-points) to 4.8 min (32 atoms, 196 k-points, light settings) on 4 vCPUs, summing to 28 min.", "r²SCAN single point, 5 runs (spin-polarised): from 4 s (16 atoms, 1,024 k-points) to 6 s (32 atoms, 512 k-points) on one H100 GPU, summing to 22 s.", "r²SCAN single point (64 atoms, 64 k-points, spin-polarised, light settings): 98 s on 16 vCPUs (AMD EPYC).", "r²SCAN relaxation (16 atoms, 256 k-points, spin-polarised, 4 steps): 87 s on 4 vCPUs (Intel Xeon Platinum 8488C).", "r²SCAN relaxation (16 atoms, 256 k-points, spin-polarised, 6 steps): 5 s on one H100 GPU.", "r²SCAN relaxation (32 atoms, 512 k-points, spin-polarised, 4 steps): 93 s on 16 vCPUs (AMD EPYC).", "r²SCAN single point with band energies (16 atoms, 1,024 k-points, bands at 111 k-points, spin-polarised): 4 s on one H100 GPU.", "Together these used 2.8 vCPU-hours and 31 s of an H100."]}}